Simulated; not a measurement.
{"formula": "AgGaMo2O8", "space_group": "P-3m1", "property": "Bader charges", "method": {"name": "r²SCAN, with Bader's analysis of the density", "program": "our DFT code", "known_error": "In our tests on over 100 crystals, our DFT code's and VASP's mean charges of an element differed by 0.01 e in the median, and by about 0.3 e at most, in perchlorates, where our DFT code's match a calculation with all the electrons."}, "notes": ["Sites are numbered by element in the order of the structure's list, and are given only where an element's atoms differ by 0.05 e or more.", "A Bader charge is not an oxidation state: in a salt it's usually smaller, and in an alloy it also counts how the atoms share the space.", "Our own script averages the atoms' charges, and gives any maximum of the density on a bond between two like atoms of a non-metal or metalloid to those atoms.", "The remaining notes are on the crystal's structure and ground state.", "r²SCAN puts Cu's and Ag's filled d levels too high, so such a compound's gap is typically 0.8 to 1.5 eV too narrow, and can close."], "values": {"mean_charges_e": {"Ag": 0.76, "Ga": 2.13, "Mo": 2.76, "O": -1.05}, "charges_of_unlike_sites_e": {"O1": -0.93, "O2": -1.09}, "mean_basin_volumes_Å3": {"Ag": 18.4, "Ga": 6.7, "Mo": 11.0, "O": 15.8}}, "structure": {"cell": {"a": 5.637, "c": 6.365}, "sites": [["Ag", "1a", 0, 0, 0], ["Ga", "1b", 0, 0, 0.5], ["Mo", "2d", "1/3", "2/3", 0.2273], ["O", "2d", "1/3", "2/3", 0.9581], ["O", "6i", 0.1598, 0.8402, 0.3153]], "relaxed_in": "r²SCAN", "starting_structure": "a calculated one from the Alexandria database"}, "ground_state": {"method": "r²SCAN", "program": "our DFT code", "energy_above_hull_meV_per_atom": 26, "magnetic_order": "none"}, "run_times": {"this_property": ["Our DFT code, r²SCAN single point with Bader charges (12 atoms, 288 k-points): 19 s on 4 vCPUs (AMD EPYC)."]}}